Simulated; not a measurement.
{"formula": "Mg30CoHfO32", "space_group": "P4/mmm", "property": "magnetic ground state among collinear orders", "method": {"name": "r²SCAN+U (U = 2.3 eV on Co)", "program": "dft", "known_error": "On oxides and halides with a U in our tests, it told rightly whether a magnet has a net moment or is an antiferromagnet in 158 of 184, missed measured ordered moments by 0.3 μB on average, and gave an order to 10 of 11 that really have none. Its competing phases and elements may have used any of our builds. Put on one zero, their energies agreed within 0.13 meV per atom in nine of ten, but about one magnetic run in fifty ended in another state."}, "notes": ["The moments are spins alone, and a site's is that within a sphere whose radius is about 0.4 of its atom's shortest bond.", "The values with spin–orbit coupling rest on a further run, with no atom moved and the spins started along c. All the others leave it out."], "caution": "Some of these results are doubtful; see the notes after them.", "structure": {"cell": {"a": 8.456, "c": 8.468}, "sites": [["Mg", "1a", 0, 0, 0], ["Mg", "1c", 0.5, 0.5, 0], ["Mg", "2e", 0, 0.5, 0.5], ["Mg", "2f", 0, 0.5, 0], ["Mg", "4j", 0.2484, 0.2484, 0], ["Mg", "4k", 0.2411, 0.2411, 0.5], ["Mg", "8s", 0.2467, 0, 0.2515], ["Mg", "8t", 0.2451, 0.5, 0.2456], ["Co", "1b", 0, 0, 0.5], ["Hf", "1d", 0.5, 0.5, 0.5], ["O", "2g", 0, 0, 0.2378], ["O", "2h", 0.5, 0.5, 0.2415], ["O", "4i", 0, 0.5, 0.248], ["O", "4l", 0.2519, 0, 0], ["O", "4m", 0.2626, 0, 0.5], ["O", "4n", 0.2498, 0.5, 0], ["O", "4o", 0.2477, 0.5, 0.5], ["O", "8r", 0.2505, 0.2505, 0.2508]], "relaxed_in": "r²SCAN+U (U = 2.3 eV on Co)", "starting_structure": "a calculated one from the Materials Project"}, "values": {"magnetic_order": "ferromagnetic", "kind_of_order_is_decided_in_this_method": false, "net_moment_μB_per_formula_unit": 3.0, "magnetisation_T": 0.058, "site_moments_μB": {"Co": 1.84, "Hf": 0.32}, "with_spin_orbit": {"sizes_of_spin_moments_μB": {"Co": 1.84, "Hf": 0.31}, "net_spin_moment_μB_per_formula_unit": 2.99}, "without_it_on_the_same_k_points": {"sizes_of_spin_moments_μB": {"Co": 1.84, "Hf": 0.32}, "net_spin_moment_μB_per_formula_unit": 3.0}}, "ground_state": {"method": "r²SCAN+U", "program": "dft", "energy_above_hull_meV_per_atom": 92}, "notes_on_the_results": {"notes": ["The lowest calculated mixture of competing phases rests on the fitted energy of Co, with which that metal's compounds are usually off by 0.1 eV for each of its atoms, and seldom by over 0.3. Alloys and other metal-rich compounds of Co are left out in r²SCAN+U, and one of them might lower the mixture.", "The magnetic order is undecided, since the lowest states are too close to rank with confidence. One of them has a net moment of 1.0 μB per formula unit, and the values are for another. The spins lie 8.4 Å or more apart and hardly couple, so they would be paramagnetic at all but the lowest temperatures.", "This is the lowest state found from 15 collinear starts. With the two compared states relaxed and with the full k-points, the best other state, in which the share of Co–Co pairs that are opposed is all at 8.44 Å and all at 8.47 Å, lies within 0.1 meV per Co of it.", "Parallel spins gain 206 meV per Co on leaving the crystal's symmetry, under which the electrons share a degenerate level's orbitals equally. That comes from filling some of those orbitals rather than others, together with the distortion, and mostly from the filling if the atoms hardly move.", "A distortion to a lower symmetry strains the crystal by up to 0.2% and shifts atoms by up to 0.04 Å, which is averaged out in the structure that is given. Before that averaging, Co has 6 O (2 at 2.21, 2 at 2.22 and 2 at 2.24 Å).", "The electrons with a U may settle in several states, and this is the lowest that a search found in this cell.", "The ground state's band edges weren't searched for again with spin–orbit coupling, so its gap with that may be too wide.", "The crystal has moments on Hf, which has no U, and in our tests on such compounds so narrow a gap in r²SCAN+U was typically a seventh of HSE06's."]}}